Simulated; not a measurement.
{"material": "amorphous SiO₂/largely crystalline HfO₂ with an oxide layer of 75% Ta and 25% Gd", "family": "dipole layers between amorphous silica and largely crystalline hafnia", "design": {"dopant": "Gd", "codopant": "Ta", "share": 75}, "added_cations_1e14_per_cm2": {"Gd": 1.81, "Ta": 5.44}, "method": "Learned potentials made this structure. NEP89 quenched the two films, and PET-MAD relaxed them, and then, with every mass set to 25 u, melted the middle of the stack at 5000 K, held it at 3200 K for 4.5 ps, cooled it to 1400 K in 9 ps and then to 100 K, and relaxed it. r²SCAN in VASP at 420 eV (PAW, Γ point, dipole correction) then relaxed it for up to 12 steps, towards 0.12 eV/Å. Atoms tagged 0 stayed where the potentials put them, and those tagged 2 moved as one body. A threshold shift is the vacuum step of a blank, which is the same stack with a layer of HfO₂, less this stack's. The learned potential is poor for open 4f shells, so it melted Y in place of Gd, and only the DFT relaxation tells the two apart. There Gd is trivalent, with its 4f electrons held in the core, so their levels are left out of the gap. Our DFT code has no PAW file of Eu, Gd or Yb with 4f in the core, so VASP calculated these cells. The undoped ones are our DFT code's.", "check_against_measurements": "This method missed its check: for six elements, differences between mean shifts were 0.32 V off, where 0.25 was allowed and predicting no change gives 0.44. That supports a large change's direction, and not its size. The other quantities are unchecked. Measured with Gd alone, in other stacks: about −0.35 V from a cap of unknown dose, though +0.11 V without the gate's silicon overlayer (Caraveo-Frescas et al., Applied Physics Letters, 2012).", "limits": "There is no silicon channel, gate metal or fixed charge, and the layer was put at the interface by hand. The potentials have no explicit long-range electrostatics. PET-MAD's energies favour large dipoles more than r²SCAN's do, so it probably exaggerates differences between layers. The slab's free faces can set its gap. The melt's height is fixed by an assumed volume for each oxide, which the added thickness mostly repeats.", "note": "This is one small glass. Its step scatters from glass to glass by 0.6 to 1.2 V, depending on the layer, so only the mean of many is a prediction. A state's shares are of its weight inside VASP's PAW spheres, and another division would give other shares.", "zero_of_the_shifts": "The blank only adds HfO₂ to HfO₂, which should shift nothing, yet its vacuum step lies 0.26 ± 0.05 V from that of the stack with no layer, for an unknown cause. So the zero of these shifts is unsure by about that much, and those from the blank were mostly more negative than the measured ones. This layer's mean shift is negative from the blank and positive from the stack with no layer, so the calculation doesn't show which way it moves a threshold.", "threshold_shift_of_all_cells_V": {"mean": -0.2, "standard_error": 0.069, "cells": 125, "mean_from_the_stack_with_no_layer": 0.067}, "r2SCAN": {"vacuum_step_hafnia_less_silica_eV": -1.881, "slab_gap_eV": 3.579, "highest_filled_state_shares": {"Si": 0.0, "O": 0.93, "Hf": 0.05, "Ta": 0.0, "Gd": 0.01}, "lowest_empty_state_shares": {"Si": 0.0, "O": 0.13, "Hf": 0.15, "Ta": 0.71, "Gd": 0.01}, "threshold_shift_V": 0.919, "largest_force_left_eV_per_angstrom": 0.179, "dopants": {"Gd": {"effective_coordination_number": 6.38, "oxygen_bond_angstrom": 2.322, "share_of_its_oxygens_on_Si": 0.0, "share_of_its_oxygens_on_Hf": 0.86}, "Ta": {"effective_coordination_number": 5.24, "oxygen_bond_angstrom": 1.953, "share_of_its_oxygens_on_Si": 0.25, "share_of_its_oxygens_on_Hf": 0.75}}, "Si_O_Si_bridges": 42, "oxygens_on_one_Si": 12, "O_O_bonds": 0}, "structure_from_the_learned_potentials": {"cell_angstrom": [10.5, 10.5, 30.0], "elements": "Si O Si O O Si Si O Si O O O O Si O Si O O O O Si O Si O O Si Si Si O O O O Si O O Si O O O Si O O O Si O Si O O O O O O O Si Si O O O O O O O Si Si Si O Si O O Si O O Hf Hf Hf Hf Hf O O O Hf Hf O Hf Hf O O O O O O Hf O O O O O O Hf Hf O Hf O O O O O O Hf O O O Hf O Hf O Hf Hf O O O O O Hf O Hf O O O O O Hf Hf O Hf Hf O O O O O O O O O O O O O O O O Ta Ta O Gd Ta O Ta O O O Ta Gd O O O O Ta O", "tags": "11110010100100000000010111100001010100101010001010110011000111111111001122212222211122112112121211111212111212122212112122121212122112212111212211111111111111111111111111", "positions_angstrom": [[7.411, 4.896, 9.264], [7.078, 3.34, 12.522], [1.138, 1.33, 12.759], [1.63, 10.278, 12.536], [0.617, 8.298, 5.925], [5.634, 7.336, 8.605], [5.963, 4.339, 11.9], [6.863, 6.361, 9.055], [7.425, 3.18, 14.079], [8.092, 10.269, 8.001], [0.619, 5.64, 6.06], [4.761, 7.965, 9.832], [3.835, 1.949, 5.434], [0.667, 4.243, 6.89], [4.625, 6.351, 7.779], [8.202, 0.136, 6.406], [4.425, 3.103, 7.676], [7.179, 9.641, 5.594], [0.771, 4.534, 8.489], [8.822, 2.155, 8.635], [4.677, 1.736, 8.514], [6.367, 4.257, 10.316], [8.435, 2.931, 7.268], [2.021, 8.661, 9.94], [9.285, 7.008, 12.095], [2.505, 9.039, 13.089], [3.842, 2.196, 11.578], [1.352, 7.004, 6.52], [7.817, 1.752, 6.283], [5.42, 7.312, 5.433], [9.778, 3.491, 6.568], [9.837, 7.883, 9.622], [3.579, 0.453, 6.077], [5.258, 10.434, 15.887], [2.006, 3.444, 6.458], [3.256, 7.721, 10.426], [9.753, 10.49, 5.926], [1.272, 7.04, 8.154], [3.32, 8.131, 12.01], [5.799, 8.831, 5.999], [4.603, 1.08, 12.527], [2.869, 7.014, 5.972], [2.301, 2.266, 12.108], [7.788, 0.97, 9.049], [6.238, 1.427, 8.838], [0.658, 9.84, 6.422], [8.82, 5.292, 9.965], [2.009, 0.063, 5.868], [0.634, 5.938, 10.651], [0.725, 9.852, 8.031], [8.042, 0.646, 10.604], [9.088, 9.837, 12.65], [3.978, 0.544, 7.655], [3.627, 3.347, 6.28], [1.29, 6.984, 15.071], [10.455, 10.219, 10.36], [5.976, 8.555, 7.592], [4.214, 4.76, 5.681], [7.401, 4.099, 7.791], [2.17, 5.657, 14.934], [1.394, 7.979, 13.747], [3.962, 1.868, 9.991], [9.645, 6.566, 10.606], [1.46, 5.829, 9.286], [9.413, 0.316, 11.42], [4.481, 3.646, 11.963], [0.511, 9.046, 9.437], [10.188, 6.685, 15.166], [4.566, 9.791, 5.516], [4.319, 6.324, 6.176], [0.851, 1.606, 14.344], [2.94, 6.17, 9.919], [6.845, 4.338, 23.035], [9.432, 2.584, 24.134], [4.182, 9.587, 24.127], [9.293, 8.198, 13.681], [9.434, 9.584, 24.131], [8.285, 0.838, 24.559], [5.436, 6.085, 22.551], [2.714, 6.087, 22.746], [1.598, 4.338, 23.038], [2.739, 7.663, 19.32], [4.184, 8.482, 18.167], [3.398, 4.226, 15.494], [9.431, 6.083, 24.133], [5.476, 4.34, 24.51], [7.648, 4.045, 17.198], [6.193, 2.233, 14.64], [0.225, 7.84, 24.5], [6.841, 9.727, 18.822], [1.511, 9.355, 18.914], [1.598, 7.838, 23.03], [9.585, 9.442, 18.173], [8.284, 4.338, 24.562], [3.76, 5.791, 19.51], [0.225, 4.333, 24.508], [7.468, 6.743, 16.34], [9.317, 0.616, 20.277], [0.02, 9.495, 20.357], [10.377, 2.52, 20.439], [1.225, 2.842, 18.95], [6.847, 7.832, 23.032], [3.48, 2.264, 15.007], [2.711, 2.59, 22.75], [1.364, 7.769, 20.918], [9.224, 5.81, 18.404], [9.26, 4.418, 20.666], [0.187, 2.58, 22.552], [8.885, 5.253, 16.354], [7.966, 6.083, 22.74], [6.659, 7.877, 20.889], [5.432, 2.596, 22.55], [6.848, 0.837, 23.032], [2.711, 9.588, 22.738], [8.124, 0.847, 18.533], [5.474, 0.839, 24.499], [7.778, 4.272, 19.107], [5.512, 9.551, 20.348], [8.285, 7.83, 24.559], [5.148, 4.886, 15.351], [7.961, 2.589, 22.745], [3.035, 7.841, 24.557], [8.498, 1.161, 16.663], [4.182, 2.589, 24.136], [4.142, 8.012, 20.698], [1.596, 0.837, 23.032], [6.54, 0.814, 20.998], [3.035, 0.836, 24.558], [9.355, 7.811, 20.272], [0.184, 9.588, 22.546], [5.476, 7.838, 24.503], [5.429, 6.259, 20.504], [3.964, 8.955, 16.22], [3.034, 4.341, 24.567], [4.183, 6.088, 24.136], [10.386, 6.074, 20.363], [5.434, 9.583, 22.543], [3.748, 3.167, 19.933], [1.371, 6.059, 18.878], [1.366, 4.408, 20.904], [0.191, 6.083, 22.553], [6.64, 6.039, 19.002], [0.225, 0.832, 24.506], [7.958, 9.585, 22.75], [4.892, 7.474, 15.204], [1.83, 7.925, 16.337], [3.491, 9.696, 14.211], [6.286, 4.218, 20.82], [9.035, 2.633, 18.958], [10.168, 9.442, 15.36], [10.239, 1.598, 11.987], [7.719, 4.7, 14.654], [4.742, 1.058, 14.457], [9.989, 1.967, 15.685], [1.306, 0.854, 20.794], [7.913, 7.752, 18.439], [0.63, 9.635, 16.906], [6.495, 2.37, 18.951], [5.385, 2.332, 20.442], [2.544, 10.311, 16.814], [7.439, 7.787, 13.986], [8.753, 2.319, 14.286], [6.308, 6.39, 14.668], [2.446, 1.004, 18.752], [2.989, 4.038, 17.393], [0.513, 1.022, 17.153], [10.292, 3.709, 16.15], [4.309, 0.686, 19.91], [2.409, 4.38, 19.157], [5.941, 5.698, 12.796]]}, "structure_after_r2SCAN": {"cell_angstrom": [10.5, 10.5, 30.0], "elements": "Si O Si O O Si Si O Si O O O O Si O Si O O O O Si O Si O O Si Si Si O O O O Si O O Si O O O Si O O O Si O Si O O O O O O O Si Si O O O O O O O Si Si Si O Si O O Si O O Hf Hf Hf Hf Hf O O O Hf Hf O Hf Hf O O O O O O Hf O O O O O O Hf Hf O Hf O O O O O O Hf O O O Hf O Hf O Hf Hf O O O O O Hf O Hf O O O O O Hf Hf O Hf Hf O O O O O O O O O O O O O O O O Ta Ta O Gd Ta O Ta O O O Ta Gd O O O O Ta O", "tags": "11110010100100000000010111100001010100101010001010110011000111111111001122212222211122112112121211111212111212122212112122121212122112212111212211111111111111111111111111", "positions_angstrom": [[7.373, 4.876, 9.251], [7.088, 3.1, 12.4], [1.146, 1.073, 12.771], [1.641, 10.032, 12.537], [0.617, 8.298, 5.925], [5.634, 7.336, 8.605], [5.956, 4.131, 11.856], [6.863, 6.361, 9.055], [7.444, 2.884, 13.953], [8.092, 10.269, 8.001], [0.619, 5.64, 6.06], [4.755, 7.957, 9.823], [3.835, 1.949, 5.434], [0.667, 4.243, 6.89], [4.625, 6.351, 7.779], [8.202, 0.136, 6.406], [4.425, 3.103, 7.676], [7.179, 9.641, 5.594], [0.771, 4.534, 8.489], [8.822, 2.155, 8.635], [4.677, 1.736, 8.514], [6.31, 4.204, 10.27], [8.435, 2.931, 7.268], [2.023, 8.6, 9.941], [9.211, 6.846, 12.047], [2.498, 8.779, 13.079], [3.833, 1.984, 11.581], [1.352, 7.004, 6.52], [7.817, 1.752, 6.283], [5.42, 7.312, 5.433], [9.778, 3.491, 6.568], [9.832, 7.798, 9.588], [3.579, 0.453, 6.077], [5.264, 10.14, 15.886], [2.006, 3.444, 6.458], [3.261, 7.641, 10.39], [9.753, 10.49, 5.926], [1.272, 7.04, 8.154], [3.329, 7.92, 11.988], [5.799, 8.831, 5.999], [4.59, 0.798, 12.433], [2.869, 7.014, 5.972], [2.303, 2.04, 12.154], [7.788, 0.97, 9.049], [6.238, 1.427, 8.838], [0.658, 9.84, 6.422], [8.806, 5.204, 9.929], [2.009, 0.063, 5.868], [0.64, 5.896, 10.642], [0.725, 9.852, 8.031], [8.035, 0.589, 10.596], [9.0, 9.633, 12.607], [3.978, 0.544, 7.655], [3.627, 3.347, 6.28], [1.235, 6.62, 14.934], [10.426, 10.095, 10.362], [5.976, 8.555, 7.592], [4.214, 4.76, 5.681], [7.401, 4.099, 7.791], [2.101, 5.296, 14.687], [1.396, 7.705, 13.696], [3.931, 1.793, 9.978], [9.631, 6.475, 10.557], [1.462, 5.807, 9.272], [9.371, 0.159, 11.421], [4.485, 3.421, 12.012], [0.515, 8.97, 9.401], [10.127, 6.333, 15.022], [4.566, 9.791, 5.516], [4.319, 6.324, 6.176], [0.859, 1.273, 14.367], [2.954, 6.097, 9.876], [6.748, 3.766, 22.795], [9.336, 2.013, 23.894], [4.085, 9.015, 23.887], [9.176, 7.982, 13.632], [9.338, 9.012, 23.891], [8.189, 0.266, 24.319], [5.339, 5.513, 22.311], [2.617, 5.515, 22.506], [1.502, 3.766, 22.798], [2.646, 7.15, 19.157], [4.135, 8.254, 18.192], [3.337, 3.873, 15.22], [9.335, 5.511, 23.893], [5.379, 3.768, 24.27], [7.655, 3.564, 16.96], [6.23, 1.92, 14.507], [0.129, 7.268, 24.26], [6.747, 9.227, 18.624], [1.424, 8.833, 18.758], [1.502, 7.266, 22.79], [9.492, 8.949, 18.042], [8.187, 3.766, 24.322], [3.682, 5.296, 19.247], [0.128, 3.761, 24.268], [7.457, 6.314, 16.27], [9.236, 0.094, 20.093], [-0.083, 8.97, 20.166], [10.285, 1.981, 20.215], [1.144, 2.345, 18.755], [6.751, 7.26, 22.792], [3.514, 1.892, 14.883], [2.614, 2.018, 22.51], [1.303, 7.213, 20.703], [9.167, 5.282, 18.27], [9.189, 3.843, 20.45], [0.09, 2.008, 22.312], [8.9, 4.838, 16.213], [7.869, 5.511, 22.5], [6.555, 7.316, 20.612], [5.336, 2.023, 22.311], [6.752, 0.265, 22.792], [2.614, 9.016, 22.499], [8.055, 0.299, 18.327], [5.378, 0.267, 24.259], [7.712, 3.71, 18.872], [5.35, 8.986, 20.073], [8.188, 7.258, 24.319], [5.079, 4.543, 15.208], [7.864, 2.017, 22.505], [2.938, 7.269, 24.317], [8.416, 0.67, 16.469], [4.085, 2.017, 23.896], [4.048, 7.408, 20.535], [1.499, 0.265, 22.792], [6.474, 0.255, 20.762], [2.938, 0.264, 24.318], [9.316, 7.259, 20.131], [0.087, 9.016, 22.306], [5.379, 7.266, 24.263], [5.333, 5.683, 20.279], [4.006, 8.676, 16.179], [2.938, 3.769, 24.327], [4.087, 5.516, 23.896], [10.318, 5.503, 20.15], [5.338, 9.011, 22.304], [3.712, 2.614, 19.55], [1.285, 5.557, 18.666], [1.316, 3.898, 20.685], [0.094, 5.511, 22.313], [6.544, 5.436, 18.79], [0.128, 0.26, 24.266], [7.861, 9.013, 22.51], [4.87, 7.14, 15.266], [1.762, 7.466, 16.275], [3.534, 9.386, 14.189], [6.214, 3.657, 20.618], [8.966, 2.085, 18.733], [10.119, 9.067, 15.236], [10.243, 1.391, 12.034], [7.718, 4.412, 14.523], [4.801, 0.713, 14.362], [9.94, 1.589, 15.644], [1.208, 0.308, 20.6], [7.804, 7.229, 18.38], [0.574, 9.173, 16.797], [6.442, 1.827, 18.718], [5.333, 1.782, 20.225], [2.458, 9.883, 16.666], [7.341, 7.563, 13.991], [8.78, 2.048, 14.204], [6.294, 6.078, 14.639], [2.41, 0.524, 18.629], [2.857, 3.676, 17.089], [0.409, 0.55, 17.094], [10.301, 3.32, 16.15], [4.203, 0.164, 19.867], [2.335, 3.874, 18.882], [5.949, 5.477, 12.761]]}, "run_times": ["melt and quench of 2 cells with the learned potential PET-MAD, 64 runs (170 atoms): 2,797 to 6,468 s each on 4 vCPUs (AMD EPYC, Intel Xeon).", "r²SCAN relaxation in VASP, 127 runs (170 atoms): 1,144 to 11,300 s each on 16 vCPUs (AMD EPYC, Intel Xeon).", "HSE06 single point in VASP, 4 runs (170 atoms): 1,618 to 2,633 s each on 16 vCPUs (AMD EPYC)."]}